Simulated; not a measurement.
{"formula": "AlSbO4", "space_group": "I4_1md", "property": "Mössbauer parameters", "of": {"nucleus": "121Sb"}, "method": {"name": "r²SCAN", "program": "dft", "known_error": "In our tests its isomer shifts missed 16 measured ones by 0.5 mm/s on average, and its quadrupole couplings missed 83 measured ones of various elements, three of them Sb's, by 10% in the median."}, "notes": ["The parameters are for atoms at rest. Velocities are for the γ ray of 37.13 keV. The coupling is eQVzz, for the ground level's tabulated quadrupole moment Q of −543 mb (Stone, IAEA, INDC(NDS)-0833, 2021).", "The isomer shift is against InSb, from the density at the nucleus by a straight line that is fitted to the measured shifts of 16 sites. In our tests that line put InSb itself at +0.47 mm/s, and not at zero. How well it ranks similar crystals hasn't been tested.", "Spin–orbit coupling is left out, which can move the gradients at and beside Sb. In our tests it moved some heavy elements' by next to nothing, and Bi's in Bi₂Se₃ by over half.", "Where the asymmetry is near 1, the signs and Vzz's axis say little.", "The remaining notes are on the crystal's structure and ground state.", "The gap in r²SCAN is typically 20 to 30% too narrow, by our tests."], "structure": {"cell": {"a": 6.418, "c": 5.952}, "sites": [["Al", "4a", 0, 0, 0], ["Sb", "4a", 0, 0, 0.4858], ["O", "8b", 0, 0.1903, 0.75], ["O", "8b", 0, 0.1986, 0.2375]], "relaxed_in": "r²SCAN", "starting_structure": "a calculated one from the Open Quantum Materials Database"}, "values": {"sites": {"Sb": {"isomer_shift_mm_per_s": 8.54, "quadrupole_coupling_mm_per_s": 2.6, "Vzz_1e21_V_per_m2": -5.92, "asymmetry": 0.84, "Vzz_axis": "along c"}}}, "ground_state": {"method": "r²SCAN", "program": "dft", "energy_above_hull_meV_per_atom": 0, "magnetic_order": "none"}, "notes_on_the_results": {"notes": ["By Löwdin's projections, Sb's valence shell holds 0.95 s and 1.72 p electrons, of which the p orbital along the axis of Vzz holds 0.57 electrons, and the two across it 0.58 each on average. These counts move charge from anions to cations, so they compare only between sites with like neighbours, and to about 0.03 electron. In our tests an imbalance of under 0.2 electron followed the gradient poorly. In a few test crystals an s electron was worth about −19 mm/s of shift, and a p electron +1."]}, "run_times": {"this_property": ["r²SCAN single point with electric field gradients (12 atoms, 7×7×7 k-mesh): 10 s on 4 vCPUs (AMD EPYC).", "r²SCAN single point (12 atoms, 7×7×7 k-mesh): 14 s on 4 vCPUs (AMD EPYC).", "Together these used 96 vCPU-seconds."]}}